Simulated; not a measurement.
{"formula": "Ca2ScO3", "space_group": "Immm", "property": "plasma frequency and Fermi velocity", "method": {"name": "r²SCAN", "program": "The DFT code and BoltzTraP2 26.3.1", "known_error": "In our tests on 28 metals, its plasma frequencies missed the measured ones by 13% in the median and were mostly too high, most of all in the magnets Fe and FeSn, at 1.7 and 2.6 times the measured."}, "notes": ["BoltzTraP2 interpolated the bands from 438 irreducible k-points. The sums over the Fermi surface are at 300 K, without spin–orbit coupling. The plasma frequency is Drude's, unscreened. All electrons are taken to have one mean free path λ, which isn't calculated. Correlations that make electrons heavier are left out."], "structure": {"cell": {"a": 3.271, "b": 4.665, "c": 9.931}, "sites": [["Ca", "4i", 0, 0, 0.3322], ["Sc", "2a", 0, 0, 0], ["O", "2d", 0.5, 0, 0.5], ["O", "4j", 0.5, 0, 0.1519]], "relaxed_in": "r²SCAN", "starting_structure": "a calculated one from the Alexandria database"}, "values": {"plasma_frequency_eV": 4.19, "rms_fermi_velocity_1e5_m_per_s": 5.51, "resistivity_times_mean_free_path_1e-16_ohm_m2": 15.8, "lowest_plasma_frequency_eV": 3.79, "highest_plasma_frequency_eV": 4.4, "resistivity_times_mean_free_path_along_best_axis_1e-16_ohm_m2": 14.8, "resistivity_times_mean_free_path_along_worst_axis_1e-16_ohm_m2": 18.1}, "ground_state": {"method": "r²SCAN", "program": "dft", "energy_above_hull_meV_per_atom": 92, "magnetic_order": "none"}, "notes_on_the_results": {"notes": ["The plasma frequency is 4.40 eV along b, 4.37 along a and 3.79 along c, with a root mean square of 4.19. On their own k-mesh, these sums have 0.28 states per eV and atom at the Fermi level.", "The resistivity times λ is 14.8 × 10⁻¹⁶ Ω m² along b, 14.9 along a and 18.1 along c, with a harmonic mean of 15.8."]}, "run_times": {"this_property": ["r²SCAN single point with band energies, 2 runs (6 atoms, 560 k-points): 12 s (bands at 159 k-points) and 13 s (bands at 320 k-points) on 4 vCPUs (AMD EPYC).", "r²SCAN single point with band energies (6 atoms, 560 k-points, bands at 438 k-points): 10 s on 16 vCPUs (AMD EPYC).", "BoltzTraP2, band interpolation and Boltzmann transport, 2 runs (6 atoms, 3 bands): 7 s (159 irreducible k-points) and 7 s (438 irreducible k-points) on 4 vCPUs (AMD EPYC).", "Together these used 5.3 vCPU-minutes."]}}